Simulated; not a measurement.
{"formula": "Ba2MgGa4Al3", "space_group": "P-4m2", "property": "optical response and colour of a metal", "method": {"name": "r²SCAN", "program": "dft", "known_error": "In our tests on 21 metals, its reflectance near 633 nm missed the measured one by 4 percentage points in the median, but by 19 to 28 in copper, TiN and AuAl₂, and in an earlier test by 38 in VN."}, "notes": ["The spectrum is that of independent particles, without local fields or spin–orbit coupling. The free electrons' damping isn't calculated, but taken as 0.1 eV. The transitions between bands are smeared by 0.1 eV, and their lifetimes, which would smooth peaks and dips, are left out.", "A reflectance is a flat surface's at normal incidence, and the colour is that of its mirror reflection in daylight. They and ε are means over polarisations. The film is free-standing and has that mean ε, and the sunlight is AM1.5G. The sphere is far smaller than the wavelength, and a value for a range is a mean over photon energy.", "The lowest plasmon is taken as the first energy at which ε₁ rises through zero with an ε₂ under 2, or under 5 if that zero is sharp. The strongest peak of energy loss can lie far higher. Over 8 eV ε₁ often grazes zero, so the plasmon can be many eV wide, and another zero could have counted. Its energy hasn't been tested against measurement."], "values": {"unscreened_plasma_energy_of_free_electrons_eV": 3.68, "least_unscreened_plasma_energy_over_polarisations_eV": 2.25, "polarisation_of_plasmon_and_onset": "across c", "lowest_plasmon_eV": 11.81, "interband_onset_eV": null, "reflectance_percent": {"450 nm": 59, "550 nm": 58, "633 nm": 55, "650 nm": 54}, "permittivity_at_633_nm": {"ε1": 6.5, "ε2": 27}, "interband_ε2": {"0.5 eV": 50, "0.75 eV": 33, "1 eV": 21, "1.25 eV": 21, "1.5 eV": 22, "2 eV": 28, "3 eV": 17, "5 eV": 4.8}, "colour_CIELAB": {"L*": 80, "a*": 0, "b*": -2, "C*": 2}, "sunlight_absorbed_by_an_opaque_piece_percent": 42, "daylight_through_a_10_nm_film_percent": 17, "width_of_hyperbolic_range_eV": 0.0, "absorption_of_a_small_sphere_in_water_um2_per_um3": {"400 to 700 nm": 12, "700 to 1350 nm": 5.5}, "mean_interband_ε2_from_800_to_2500_nm": 27}, "structure": {"cell": {"a": 4.573, "c": 11.166}, "sites": [["Ba", "2g", 0, 0.5, 0.2588], ["Mg", "1a", 0, 0, 0], ["Ga", "1c", 0.5, 0.5, 0.5], ["Ga", "1d", 0, 0, 0.5], ["Ga", "2g", 0, 0.5, 0.8629], ["Al", "1b", 0.5, 0.5, 0], ["Al", "2g", 0, 0.5, 0.6259]], "relaxed_in": "r²SCAN", "starting_structure": "a calculated one from the Alexandria database"}, "ground_state": {"method": "r²SCAN", "program": "dft", "energy_above_hull_meV_per_atom": 12, "magnetic_order": "none"}, "notes_on_the_results": {"notes": ["The free electrons' plasma energy is 3.68 eV (4.2 across c and 2.2 along c). The plasmon is given for light polarised across c, where the crystal conducts best. That polarisation's ε₁ first rises through zero at 1.31 eV, but with an ε₂ of 17 that is too damped to count as a plasmon. The lowest zero that is sharp, or has little loss, is the plasmon at 11.81 eV.", "Up to 8 eV, the mean ε₂ of the transitions between bands has a local peak of 28 at 2.0 eV. For light polarised across c, the ε₂ of the transitions between bands is already over 1 at 0.3 eV, the lowest energy that is looked at, so no onset is given. A clear window, in which it stays under 1 just above the plasmon, is looked for only where the plasmon lies under 5 eV.", "The absorption of a small sphere of it in water has no strong, clear peak between 0.5 and 5 eV, but rises to 95 μm² per μm³ by 5 eV. The sphere's plasmon needs ε₁ near −3.5 and a small ε₂.", "From 0.72 eV to 1.31 eV, ε₁ is negative for one polarisation and positive for another, and that is the widest of several such stretches. But to count as hyperbolic it has to be larger in size than ε₂ in both, and no such range is 0.05 eV wide. Within that stretch it comes nearest at 1.00 eV, where ε is −13 + 24i across c and 12 + 21i along c."]}, "run_times": {"this_property": ["r²SCAN single point with independent-particle optics (10 atoms, 256 k-points, 128-point k-mesh for the optics, 122 bands, k·p interpolation between the k-points): 1.7 min on 4 vCPUs (AMD EPYC)."]}}